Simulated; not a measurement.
{"formula": "BaAgBSe3", "space_group": "C2/m", "property": "band gap", "method": {"name": "HSE06, without phonons or spin–orbit coupling, but for the values that name the coupling", "program": "dft", "known_error": "In our tests on 80 compounds of Cu or Ag, HSE06 missed the measured gap by 0.35 eV on average, and was usually too narrow."}, "notes": ["HSE06's band edges were sought on its k-mesh, at points where the ground state's bands lie at or near their edges, and where its own levels pointed to a narrower gap. So a place that symmetry doesn't fix is usually taken from those bands, and is only rough.", "Coordinates of k are in the reciprocal axes of the conventional cell."], "values": {"band_gap_eV": 1.8, "gap_type": "indirect", "valence_top_at": "zone-boundary point k = (1, 0, −0.5)", "conduction_bottom_at": "near k = (0.5, 0, −0.17)", "least_direct_gap_eV": 1.85, "least_direct_gap_at": "near k = (0.51, 0, −0.14)", "band_gap_with_spin_orbit_eV": 1.8}, "structure": {"cell": {"a": 11.781, "b": 6.911, "c": 8.331, "beta": 116.1}, "sites": [["Ag", "4g", 0, 0.2076, 0], ["Ba", "4i", 0.202, 0, 0.7254], ["B", "4i", 0.4607, 0, 0.2658], ["Se", "4i", 0.278, 0, 0.1627], ["Se", "8j", 0.0595, 0.2571, 0.3234]], "relaxed_in": "r²SCAN+rVV10", "starting_structure": "a calculated one from the Alexandria database"}, "ground_state": {"method": "r²SCAN+rVV10", "program": "dft", "energy_above_hull_meV_per_atom": 52, "band_gap_eV": 1.31, "magnetic_order": "none"}, "notes_on_the_results": {"notes": ["Spin–orbit coupling doesn't change the gap in r²SCAN on this structure, and so is taken not to change HSE06's."]}, "run_times": {"this_property": ["HSE06 single point with band energies (12 atoms, 48 k-points, bands at 6 k-points): 41 s on 16 vCPUs (AMD EPYC).", "r²SCAN single point, 2 runs (12 atoms): 13 s (30 k-points) and 30 s (144 k-points) on 4 vCPUs (AMD EPYC).", "r²SCAN single point with band energies (12 atoms, 30 k-points, bands at 76 k-points): 11 s on 16 vCPUs (AMD EPYC).", "r²SCAN single point with band energies, 2 runs (12 atoms, 30 k-points): 19 s (bands at 15 k-points) and 23 s (bands at 49 k-points) on 4 vCPUs (AMD EPYC).", "r²SCAN+SOC single point with band energies (12 atoms, 30 k-points, with a search for the band edges over many further k-points): 23 s on 16 vCPUs (AMD EPYC).", "Together these used 26 vCPU-minutes.", "Of these, the runs added for a study of the band edges with spin–orbit coupling (methods run: r²SCAN, r²SCAN+SOC) used 15 vCPU-minutes.", "A calculation may also rest on runs that weren't added for it."]}}